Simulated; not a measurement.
{"formula": "Zr2SiAsS2", "space_group": "P-4m2", "property": "Bader charges", "method": {"name": "r²SCAN, with Bader's analysis of the density", "program": "our DFT code", "known_error": "In our tests on over 100 crystals, our DFT code's and VASP's mean charges of an element differed by 0.01 e in the median, and by about 0.3 e at most, in perchlorates, where our DFT code's match a calculation with all the electrons."}, "notes": ["A Bader charge is not an oxidation state: in a salt it's usually smaller, and in an alloy it also counts how the atoms share the space.", "Our own script averages the atoms' charges, and gives any maximum of the density on a bond between two like atoms of a non-metal or metalloid to those atoms.", "Electrons between the atoms, as in an electride, count as an atom's unless the density has a maximum there."], "structure": {"cell": {"a": 3.641, "c": 7.982}, "sites": [["Zr", "2g", 0, 0.5, 0.2688], ["Si", "1a", 0, 0, 0], ["As", "1b", 0.5, 0.5, 0], ["S", "2g", 0, 0.5, 0.623]], "relaxed_in": "r²SCAN", "starting_structure": "a calculated one, made by putting other elements into a structure from the Materials Project or the Crystallography Open Database and relaxing it with the learned potential PET-OMat"}, "values": {"mean_charges_e": {"Zr": 1.84, "Si": -0.28, "As": -0.95, "S": -1.22}, "mean_basin_volumes_Å3": {"Zr": 13.1, "Si": 16.6, "As": 19.8, "S": 21.7}}, "ground_state": {"method": "r²SCAN", "program": "our DFT code", "energy_above_hull_meV_per_atom": 68, "magnetic_order": "none"}, "run_times": {"this_property": ["Our DFT code, r²SCAN single point with Bader charges (6 atoms, 784 k-points): 18 s on 4 vCPUs (AMD EPYC)."]}}